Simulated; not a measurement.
{"formula": "Hf4SnC2Sb", "space_group": "P-6m2", "property": "electric field gradients and quadrupole couplings", "method": {"name": "r²SCAN", "program": "dft", "known_error": "In our tests on 74 crystals, 83 quadrupole couplings of various elements lay typically 10% from the measured ones, and within 25% four times in five, though small ones can be far off."}, "notes": ["The gradients are for atoms at rest. Vzz is the tensor's principal value of largest size. A coupling is the size of eQVzz/h, for the isotope's tabulated quadrupole moment Q (Stone, IAEA, INDC(NDS)-0833, 2021). A site's number counts its element's sites in the structure's order.", "Spin–orbit coupling is left out, which can move the gradients at and beside Hf, Sn and Sb. In our tests it moved some heavy elements' by next to nothing, and Bi's in Bi₂Se₃ by over half."], "caution": "Some of these results are doubtful; see the notes after them.", "structure": {"cell": {"a": 3.374, "c": 14.067}, "sites": [["Hf", "2g", 0, 0, 0.3398], ["Hf", "2h", "1/3", "2/3", 0.168], ["Sn", "1a", 0, 0, 0], ["C", "2i", "2/3", "1/3", 0.2537], ["Sb", "1d", "1/3", "2/3", 0.5]], "relaxed_in": "r²SCAN", "starting_structure": "a calculated one from the Open Quantum Materials Database"}, "values": {"sites": {"Hf1": {"Vzz_1e21_V_per_m2": 7.57, "asymmetry": 0.0, "isotope": "177Hf", "quadrupole_coupling_size_MHz": 617, "highest_NQR_line_MHz": 132}, "Hf2": {"Vzz_1e21_V_per_m2": 8.64, "asymmetry": 0.0, "isotope": "177Hf", "quadrupole_coupling_size_MHz": 704, "highest_NQR_line_MHz": 151}, "Sn": {"Vzz_1e21_V_per_m2": -29.1, "asymmetry": 0.0}, "C": {"Vzz_1e21_V_per_m2": 0.09, "asymmetry": 0.0}, "Sb": {"Vzz_1e21_V_per_m2": -15.9, "asymmetry": 0.0, "Vzz_axis": "along c", "isotope": "121Sb", "quadrupole_coupling_size_MHz": 209, "highest_NQR_line_MHz": 62.7}}}, "ground_state": {"method": "r²SCAN", "program": "dft", "energy_above_hull_meV_per_atom": 41, "magnetic_order": "none"}, "notes_on_the_results": {"notes": ["By Löwdin's projections, Sb's p orbital along the axis of Vzz holds 1.31 electrons, and the two across it 1.13 each on average. These counts move charge from anions to cations, so they compare only between sites with like neighbours, and to about 0.03 electron. In our tests an imbalance of under 0.2 electron followed the gradient poorly.", "At Hf1, Hf2, Sn and C, a coarser mesh of k-points may change the gradient by up to a quarter, or by 0.04 × 10²¹ V/m² where it is small."]}, "run_times": {"this_property": ["r²SCAN single point with electric field gradients (8 atoms, 3,456 k-points): 23 s on 16 vCPUs (AMD EPYC).", "r²SCAN single point with electric field gradients (8 atoms, 1,805 k-points): 45 s on 4 vCPUs (AMD EPYC).", "r²SCAN single point (8 atoms, 900 k-points): 42 s on 4 vCPUs (AMD EPYC).", "Together these used 12 vCPU-minutes."]}}